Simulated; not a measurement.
{"subject": "GaN with Cd on 2.08% of the Ga sites (9.2×10²⁰ cm⁻³)", "series": ["Dopants on 2.08% of the Ga sites of GaN (9.2×10²⁰ cm⁻³)", "Cd on Ga in GaN"], "host": {"name": "GaN", "space_group": "P6_3mc", "conventional_vectors_ang": {"a": [1.592, 2.757, 0.0], "b": [1.592, -2.757, 0.0], "c": [0.0, 0.0, -5.184]}, "about": "Its lattice was relaxed beforehand in our DFT code, with r²SCAN.", "conduction_edge_at": "Γ", "valence_edge_at": "Γ"}, "cell": {"about": "One neutral dopant in a periodic cell with the undoped lattice, so the dopants form an ordered array, all of them substitutional, with no pairs, clusters or compensating defects. It doesn't show whether so much can be dissolved, or how much of it would be active in a real sample. In particular, one neutral dopant can't form a negative DX centre by taking another's electron.", "formula": "Ga47N48Cd", "nearest_dopants_apart_ang": 10.4, "vectors_ang": [[0.0, 0.0, 10.369], [0.0, 11.029, 0.0], [-9.552, 5.515, 0.0]]}, "structure": {"method": "r²SCAN in VASP 6.6.1 (our patched build), on a k-mesh of 3×3×3, through Γ, with our own optimiser. PBEsol first relaxed 6 starts with no symmetry in a cell of 72 atoms: the dopant on its site, with its neighbours moved out or in, with a bond broken in either of two ways, and shaken. r²SCAN then relaxed the lowest few there, each with the symmetry that it nearly had, and the best once more with no symmetry and a bond stretched. The lowest, and up to three others that might be lower at this concentration, were then relaxed in this cell. A form with less symmetry is taken only if it's lower by about 0.03 eV. In r²SCAN, a dopant whose valence differs from the replaced atom's began with a moment, and unless one is given lost it, or was lower without it. A hybrid's own relaxation, which wasn't run, might trap a carrier that this leaves free.", "site": "Ga site, beside 4 N", "point_group": "3m", "keeps_the_site's_symmetry": true, "dopant's_move_ang": 0.01, "bonds_ang": ["N 2.162", "N 2.167", "N 2.167", "N 2.167"], "moment_bohr_magnetons": 0.56, "the_replaced_atom's_bonds_ang": ["N 1.946", "N 1.946", "N 1.946", "N 1.954"], "atoms_near_the_dopant_ang": ["Cd 0.000 0.000 0.000", "N 0.000 0.000 2.162", "N 0.000 2.041 -0.728", "N -1.768 -1.021 -0.728", "N 1.768 -1.021 -0.728", "Ga 0.000 1.850 2.616", "Ga -1.603 -0.925 2.616", "Ga 1.602 -0.925 2.616", "Ga -1.598 2.785 -0.014", "Ga 3.211 -0.008 -0.014", "Ga 1.598 2.785 -0.014", "Ga -1.613 -2.777 -0.014", "Ga -3.211 -0.008 -0.014", "Ga 1.613 -2.777 -0.014", "Ga 0.000 1.863 -2.630", "Ga -1.613 -0.931 -2.630", "Ga 1.613 -0.931 -2.630", "N 0.000 0.000 -3.235", "N 3.180 1.836 -0.650", "N 0.000 -3.672 -0.650", "N -3.180 1.836 -0.650", "N -1.590 2.761 1.942", "N 3.186 -0.004 1.942", "N 1.590 2.761 1.942", "N -1.596 -2.758 1.942", "N -3.186 -0.004 1.942", "N 1.596 -2.757 1.942"]}, "lattice_strain": {"method": "r²SCAN in VASP 6.6.1 (our patched build): the doped cell's stress, less the undoped cell's and corrected for the plane waves' cutoff and the forces left on its atoms, over the host's stiffness. This is the strain that would free the cell, to first order, averaged over the dopant's orientations. It includes the free carriers' own effect. The bands below are at the undoped lattice, and the gap's further change is the undoped host's under this strain, in r²SCAN.", "known_error": "Against measured lattices, for 17 dopants in Si, Ge, diamond, GaAs, GaSb and two oxides, the median error in the strain over the dopants' density was 0.25 Å³, or 9%, with every sign right, which passed our check. In those oxides, Nb's in SrTiO₃ was 1% too large, and Sn's in In₂O₃ 37% too small. It has no layered host.", "mean_linear_strain_percent": 0.244, "by_axis_percent": {"across c": 0.22, "along c": 0.294}, "linear_strain_over_the_dopants'_density_ang3": 2.67, "gap's_further_change_eV": -0.053}, "bands": {"method": "Each method is a self-consistent run in VASP 6.6.1 (our patched build) on the structure above, with a Gaussian smearing of 0.08 eV and no spin–orbit coupling. Our own script unfolds its orbitals by projecting them on the host's Bloch states. A doped cell's band edge is where most of the weight of the host's edge state has gone, so the dopant's own states may lie in the gap beyond it. Where the dopant splits degenerate states, an edge or valley is the mean of those that fold onto one k-point of the cell. Changes are from the same cell with no dopant, and an edge's own shift is against the mean potential at the cores of the host's atoms beyond the dopant's neighbours. A share on an atom is that of the weight within all the atoms' spheres. Carriers count as free where over half of their orbital (or 35%, if that gives a whole number of them) lies on the host's few states nearest the edge, or nearly all on its nearest dozen, and the edge itself holds some. Two filled orbitals that share one such state evenly count as one. The plane waves reach 430 eV, with the PAW files Cd_GW, Ga_d_GW and N_GW. The undoped host's Fermi surface for that many carriers comes from fine k-meshes of its primitive cell, in the same method, at 0 K, and gives the rigid bands' values. The unfolded band's shift and slope at 2 pairs of k-points then give the values with the dopant, and those with the same carriers in a uniform background in its place. Those points lie away from the array's Bragg planes, on HSE06's surface for the nearest of 0.5, 1, 2 or 3 carriers in the cell. An ordered array also slows an orbital just by mixing in the host's states that it folds nearby, as a random alloy wouldn't. So the slope is divided by that which the same mixture of up to 14 of the nearest would have in the rigid bands. The Fermi level and the edges keep the array's repulsion between those states, except among nearly level ones, whose mean is taken. The optical mass is ne²/ε₀ωp², with ωp unscreened, so a measured plasma edge lies lower by about √ε∞. It has no enhancement by phonons. None of these functionals has the carriers' dynamical screening, which narrows a real doped crystal's gap, and only the hybrid has part of their exchange. The absorption edge is the lowest vertical transition that the carriers don't block, whether or not it's allowed, with no excitons or band tails. The band that holds no carriers is taken to shift as its edge does.", "known_error": "The masses missed our check against measured plasma energies: for 10 pairs of host and dopant, HSE06's median error was 32%, and the meta-GGAs' 19 to 34%. In HSE06, Mo in In₂O₃ got no mass, and counts as a miss. P in Ge was within 1%, Sn in In₂O₃ about 10% too light, C in GaAs 45% too heavy, and Nb in SrTiO₃ 65% too light. Two labs' masses for Al in ZnO themselves differ by a factor of 1.8. The rise of the absorption edge, or of the Fermi level over the valence edge, missed our check: for 10 donors in oxides and GaN, HSE06's was always above the measured one, by a median of 0.24 eV, or 82%, and the meta-GGAs' by 0.23 to 0.29 eV. It had the right order in 39 of the 41 pairs of one lab's samples that differ by over 0.05 eV. The gap's narrowing by carriers missed our check: for Si in β-Ga₂O₃ and Zn in GaAs, HSE06 gave only about 12% of that inferred from measurements, and the meta-GGAs about 5%. In our tests on F in ZnO and Al in Si, a cutoff of 620 eV with finer grids moved the meta-GGAs' change of gap, Fermi level and mass by at most 1%. For Al in 54 atoms of Si, a finer k-mesh moved HSE06's by 3%, 1% and under 1%. The array's shape matters. For 147 dopants in two shapes of cell, scaled to one concentration, r²SCAN's change of gap differed by a median of 0.012 eV (28% of it), and for one in ten by over 0.04 eV, or more than its own size. Between two shapes of cell, for 120 donors and acceptors in r²SCAN, the dopant's effect on the Fermi level differed by a median of 0.006 eV (2% of its depth), and for one in ten by over 0.04 eV (9%). Its effect on the mass differed by under 4% of the mass for nine in ten. ", "r²SCAN, a meta-GGA": {"k_mesh": "3×3×3, through Γ", "spin": "It was started with a moment, and the array's moments are all parallel. An edge's level is the two spins' mean.", "outcome": "Each dopant gives 1 free hole to the host's valence band, or 9.2×10²⁰ cm⁻³.", "moment_bohr_magnetons": {"in_the_dopant's_sphere": 0.02, "in_its_neighbours'": 0.19}, "undoped_gap_eV": 2.326, "gap_change_eV": -0.081, "conduction_edge": {"shift_eV": 0.033, "weight_kept_percent": 99, "on_the_dopant_percent": 1.1, "minority_spin_over_majority_eV": 0.009}, "valence_edge": {"shift_eV": 0.114, "weight_kept_percent": 74, "on_the_dopant_percent": 4.3, "split_in_the_minority_spin_between": [{"shift_eV": -0.269, "weight_percent": 22}, {"shift_eV": 0.149, "weight_percent": 74}], "minority_spin_over_majority_eV": 0.07}, "free_holes": {"with_the_dopant": {"fermi_level_below_the_valence_edge_eV": 0.08, "fermi_level_below_the_conduction_edge_eV": 2.325, "optical_mass_in_electron_masses": 2.0, "unscreened_plasma_energy_eV": 0.794}, "undoped_in_a_uniform_background": {"gap_change_eV": 0.022, "fermi_level_below_the_valence_edge_eV": 0.133, "absorption_edge's_rise_eV": 0.239, "optical_mass_in_electron_masses": 1.46, "unscreened_plasma_energy_eV": 0.93}, "undoped_with_rigid_bands": {"fermi_level_below_the_valence_edge_eV": 0.133, "absorption_edge's_rise_eV": 0.218, "optical_mass_in_electron_masses": 1.45, "optical_mass_by_axis": {"across c": 1.44, "along c": 1.48}, "unscreened_plasma_energy_eV": 0.932, "states_at_the_fermi_level_per_eV_cm3": 1.1e+22}, "rigid_bands'_change_with_spin_orbit_coupling": {"fermi_level's_depth_eV": 0.002, "optical_mass_percent": 0}}, "band_at_the_fermi_surface": {"slope_over_the_undoped_band's": 0.76, "at_each_pair_of_k_points": [0.76, 0.77], "with_only_the_seven_nearest_put_down_to_the_array": 0.73, "with_the_array's_own_slowing": 0.59, "weight_kept_percent": 63, "on_the_dopant_percent": 6.2, "mostly_in_its_shell": "d", "on_the_replaced_atom_when_undoped_percent": 0.5}, "notes": ["The mass with the dopant is rough, and may change much with the cell, since the band keeps only 56% of its weight at the sampled k-points."]}, "TASK, a meta-GGA made for band gaps": {"k_mesh": "3×3×3, through Γ", "spin": "It was started with a moment, and the array's moments are all parallel. An edge's level is the two spins' mean.", "outcome": "Each dopant gives 1 free hole to the host's valence band, or 9.2×10²⁰ cm⁻³.", "moment_bohr_magnetons": {"cell": 0.66, "in_the_dopant's_sphere": 0.03, "in_its_neighbours'": 0.25}, "undoped_gap_eV": 2.98, "gap_change_eV": -0.085, "conduction_edge": {"shift_eV": 0.034, "weight_kept_percent": 99, "on_the_dopant_percent": 1.1, "minority_spin_over_majority_eV": 0.008}, "valence_edge": {"shift_eV": 0.119, "weight_kept_percent": 74, "on_the_dopant_percent": 4.4, "split_in_the_minority_spin_between": [{"shift_eV": -0.272, "weight_percent": 23}, {"shift_eV": 0.165, "weight_percent": 74}], "minority_spin_over_majority_eV": 0.091}, "free_holes": {"with_the_dopant": {"fermi_level_below_the_valence_edge_eV": 0.077, "fermi_level_below_the_conduction_edge_eV": 2.972, "absorption_edge's_rise_eV": -0.009, "optical_mass_in_electron_masses": 1.94, "unscreened_plasma_energy_eV": 0.808}, "undoped_in_a_uniform_background": {"gap_change_eV": 0.028, "fermi_level_below_the_valence_edge_eV": 0.136, "absorption_edge's_rise_eV": 0.251, "optical_mass_in_electron_masses": 1.41, "unscreened_plasma_energy_eV": 0.945}, "undoped_with_rigid_bands": {"fermi_level_below_the_valence_edge_eV": 0.136, "absorption_edge's_rise_eV": 0.223, "optical_mass_in_electron_masses": 1.41, "optical_mass_by_axis": {"across c": 1.4, "along c": 1.42}, "unscreened_plasma_energy_eV": 0.947, "states_at_the_fermi_level_per_eV_cm3": 1.1e+22}}, "band_at_the_fermi_surface": {"slope_over_the_undoped_band's": 0.77, "at_each_pair_of_k_points": [0.76, 0.77], "with_only_the_seven_nearest_put_down_to_the_array": 0.74, "with_the_array's_own_slowing": 0.6, "weight_kept_percent": 64, "on_the_dopant_percent": 6.2, "mostly_in_its_shell": "d", "on_the_replaced_atom_when_undoped_percent": 0.5}, "notes": ["The mass with the dopant is rough, and may change much with the cell, since the band keeps only 55% of its weight at the sampled k-points."]}, "LAK, a meta-GGA made for gaps and bonding": {"k_mesh": "3×3×3, through Γ", "spin": "It was started with a moment, and the array's moments are all parallel. An edge's level is the two spins' mean.", "outcome": "Each dopant gives 1 free hole to the host's valence band, or 9.2×10²⁰ cm⁻³.", "moment_bohr_magnetons": {"cell": 0.68, "in_the_dopant's_sphere": 0.03, "in_its_neighbours'": 0.25}, "undoped_gap_eV": 2.7, "gap_change_eV": -0.087, "conduction_edge": {"shift_eV": 0.031, "weight_kept_percent": 99, "on_the_dopant_percent": 1.2, "minority_spin_over_majority_eV": 0.011}, "valence_edge": {"shift_eV": 0.118, "weight_kept_percent": 72, "on_the_dopant_percent": 4.5, "split_in_the_minority_spin_between": [{"shift_eV": -0.252, "weight_percent": 25}, {"shift_eV": 0.163, "weight_percent": 72}], "minority_spin_over_majority_eV": 0.09}, "free_holes": {"with_the_dopant": {"fermi_level_below_the_valence_edge_eV": 0.07, "fermi_level_below_the_conduction_edge_eV": 2.683, "optical_mass_in_electron_masses": 2.08, "unscreened_plasma_energy_eV": 0.779}, "undoped_in_a_uniform_background": {"gap_change_eV": 0.02, "fermi_level_below_the_valence_edge_eV": 0.133, "absorption_edge's_rise_eV": 0.236, "optical_mass_in_electron_masses": 1.47, "unscreened_plasma_energy_eV": 0.926}, "undoped_with_rigid_bands": {"fermi_level_below_the_valence_edge_eV": 0.133, "absorption_edge's_rise_eV": 0.216, "optical_mass_in_electron_masses": 1.47, "optical_mass_by_axis": {"across c": 1.45, "along c": 1.49}, "unscreened_plasma_energy_eV": 0.927, "states_at_the_fermi_level_per_eV_cm3": 1.1e+22}}, "band_at_the_fermi_surface": {"slope_over_the_undoped_band's": 0.76, "at_each_pair_of_k_points": [0.75, 0.76], "with_only_the_seven_nearest_put_down_to_the_array": 0.73, "with_the_array's_own_slowing": 0.58, "weight_kept_percent": 63, "on_the_dopant_percent": 6.4, "mostly_in_its_shell": "d", "on_the_replaced_atom_when_undoped_percent": 0.5}, "notes": ["The mass with the dopant is rough, and may change much with the cell, since the band keeps only 53% of its weight at the sampled k-points."]}, "no_result": {"HSE06": "It wasn't run in this cell."}}, "run_times": ["PBEsol relaxation of a doped cell in VASP, 6 runs (72 atoms): 151 to 603 s each on 8 vCPUs (AMD EPYC, Intel Xeon).", "r²SCAN relaxation of a doped cell in VASP, 4 runs (72 to 96 atoms): 3,121 to 6,287 s each on 32 vCPUs (AMD EPYC, Intel Xeon).", "r²SCAN bands of the doped cell in VASP (96 atoms): 1,898 s on 32 vCPUs (AMD EPYC).", "r²SCAN bands of the undoped cell in VASP (96 atoms): 610 s on 32 vCPUs (AMD EPYC).", "r²SCAN bands of the undoped cell with carriers in a uniform background in VASP (96 atoms): 753 s on 32 vCPUs (AMD EPYC).", "TASK bands of the doped cell in VASP (96 atoms): 2,899 s on 32 vCPUs (Intel Xeon).", "TASK bands of the undoped cell in VASP (96 atoms): 1,503 s on 32 vCPUs (AMD EPYC).", "TASK bands of the undoped cell with carriers in a uniform background in VASP (96 atoms): 1,029 s on 32 vCPUs (AMD EPYC).", "LAK bands of the doped cell in VASP (96 atoms): 2,206 s on 32 vCPUs (AMD EPYC).", "LAK bands of the undoped cell in VASP (96 atoms): 934 s on 32 vCPUs (AMD EPYC).", "LAK bands of the undoped cell with carriers in a uniform background in VASP (96 atoms): 822 s on 32 vCPUs (AMD EPYC).", "r²SCAN stress of the doped cell in VASP (96 atoms): 3,800 s on 32 vCPUs (AMD EPYC).", "r²SCAN stress of the undoped cell in VASP (96 atoms): 964 s on 32 vCPUs (AMD EPYC)."]}